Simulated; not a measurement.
{"formula": "MnRh4Zn5", "space_group": "C2/m", "property": "core-level shift in X-ray photoemission", "of": {"line": "Zn 2p", "reference": "zinc, in space group 194"}, "method": {"name": "r²SCAN without spin–orbit coupling, with a core electron lifted to the Fermi level on one atom in a supercell of 80 atoms, and the valence electrons relaxed (ΔSCF). Our own script subtracts the reference crystal's result", "program": "VASP 6.6.1", "known_error": "Our only tests on magnets were ten lines of Fe, Co, Ni, NiO, Co₃Sn₂S₂, CuBi₂O₄ and VN (to which r²SCAN gives moments), of which divalent Cu's lay 1.5 eV below the measured one, and the others from 0.7 below to 0.4 above, while in ionic oxides without moments most lines were about 1 eV too high."}, "notes": ["The sites of Zn are numbered as the structure lists them, and a value without a site is the mean over its atoms.", "A positive shift is a higher binding energy than the reference's. The initial-state part is from the level's depth in the ground state, and the screening part is positive where the hole is screened less well than in the reference. Satellites, vibrations and surfaces are left out.", "The level's depth is from the crystal's own cell, and the screening part from two runs of the supercell with the same settings, with the hole and without. There the hole's atom is a species of its own, and the others may have softer PAW files.", "The reference was calculated at its measured structure.", "The remaining notes are on the crystal's structure and ground state.", "r²SCAN can give a metal moments that are too large, or that the real one lacks, and can choose the wrong order."], "values": {"binding_energy_from_the_fermi_level_eV": 1021.11, "binding_energy_shift_eV": -0.69, "initial_state_part_eV": -0.8, "screening_part_eV": 0.11, "binding_energy_from_the_fermi_level_by_site_eV": {"Zn1": 1021.65, "Zn2": 1020.96, "Zn3": 1020.99}, "binding_energy_shift_by_site_eV": {"Zn1": -0.15, "Zn2": -0.84, "Zn3": -0.81}, "initial_state_part_by_site_eV": {"Zn1": -0.21, "Zn2": -0.98, "Zn3": -0.91}, "screening_part_by_site_eV": {"Zn1": 0.06, "Zn2": 0.14, "Zn3": 0.1}, "counted_from": "the Fermi level", "reference_counted_from": "the Fermi level"}, "structure": {"cell": {"a": 12.869, "b": 4.224, "c": 5.18, "beta": 106.77}, "sites": [["Mn", "2a", 0, 0, 0], ["Rh", "4i", 0.2003, 0, 0.3014], ["Rh", "4i", 0.4041, 0, 0.1276], ["Zn", "2c", 0, 0, 0.5], ["Zn", "4i", 0.2043, 0, 0.8069], ["Zn", "4i", 0.3962, 0, 0.6202]], "relaxed_in": "r²SCAN", "starting_structure": "a calculated one from the Alexandria database"}, "ground_state": {"method": "r²SCAN", "program": "our DFT code", "energy_above_hull_meV_per_atom": 10, "magnetic_order": "antiferromagnetic"}, "notes_on_the_results": {"notes": ["The spins were started in the crystal's antiferromagnetic order. The reference, zinc, is calculated with no moments allowed, so any shift includes what the moments themselves do."]}, "run_times": {"this_property": ["VASP, r²SCAN ground state with its core levels, 2 runs: 24 s (2 atoms, 8,750 k-points) and 54 min (20 atoms, 336 k-points, spin-polarised) on 16 vCPUs (AMD EPYC).", "VASP, r²SCAN ΔSCF core-level binding energy from a ground state and a core-hole run, 4 runs: from 4.3 min (36 atoms, 4×4×4 k-mesh) to 78 min (80 atoms, 24 k-points, spin-polarised) on 16 vCPUs, summing to 3.4 h.", "Together these used 69 vCPU-hours.", "Its runs, timed or not, include those on its reference."]}}